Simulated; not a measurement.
{"series": "on α-cristobalite SiO₂(101) with 4.9 single silanols per nm²: first SnMe(NMe₂)₃ binds at O–H and loses NMe₂ as HNMe₂; and in this step HY replaces the grafted group's NMe₂ with Y, releasing HNMe₂", "what_changes": "the molecule HY", "about": "These values are gathered from the members' own records, and the series may have further members that aren't given here. A pair of members is compared in the methods that have both. The methods disagree on it if two put it in opposite orders, each by more than any stated margin, and it's otherwise too close to tell if one is within that margin. Signs are counted likewise. A percentage is null where the mean size is within the margin. Agreement between methods doesn't show that they're right.", "quantities": [{"quantity": "the barrier from the lowest earlier minimum on the surface to the saddle, in eV", "methods_and_checks": ["Plane-wave PAW DFT on slabs in VASP 6.6.1, with no zero-point terms. A learned potential proposed the structures, r²SCAN+rVV10 converged them, and any other method is a single point on those. This sort of step missed our check against measurements. Against 4 measured apparent activation energies, of silanes with silica's OH and of water with Al–CH₃, with zero-point terms added, r²SCAN+rVV10 was off by 0.27 eV on average (31% of their mean size), and too low in 2. On the same structures the error was 0.26 eV (30%) in HSE06-D3(BJ), 0.28 eV (33%) in rev-vdW-DF2, 0.48 eV (56%) in RPBE. Of 5 differences over 0.3 eV between those cases, r²SCAN+rVV10 had the right sign in 3, and was off by 0.45 eV (55%) on average. One reference was measured in supercritical CO₂, and one is our slope through two measured rates. No barrier of a metal precursor, or on a nitride, was checked. As a rough test of energies, one molecule's ligand exchanges in r²SCAN+rVV10 released this share of a whole cycle's measured heat, which includes the film's condensation: 72% for Al₂O₃. These checks, and any counts of repeated searches, are from calculations in our DFT code, another code. On our DFT code's structures for 81 cases, VASP's barriers and energies differed from that code's by a mean 0.016 eV in r²SCAN+rVV10 (1.4% of their mean size), by 0.009 eV or less in HSE06-D3(BJ) and RPBE (under 1%), and by 0.031 eV in rev-vdW-DF2 (3%). In the 38 quickest of 64 cases that were repeated whole, r²SCAN+rVV10's values differed by a median 0.013 eV (1%). But three of those searches ended with another path or site, and had values up to fourfold, or 1.5 eV, apart. RPBE has no dispersion term, so can put a state that dispersion binds, as it does a large adsorbed molecule, far too high. The methods' agreement is therefore also counted without it. A value “on a cluster” is a hybrid's on the slab, corrected to the named method on a cluster that is cut from it, and so isn't independent of that hybrid's."], "members": [{"member": "H₂O", "r²SCAN+rVV10": 0.02, "CCSD(T) on a cluster": 0.1, "HSE06-D3(BJ)": 0.05, "rev-vdW-DF2": 0.02, "RPBE": 0.07, "ωB97M-V on a cluster": 0.1}, {"member": "NH₃", "note": "Its own record lists a doubt.", "r²SCAN+rVV10": 0.26, "CCSD(T) on a cluster": 0.57, "HSE06-D3(BJ)": 0.5, "rev-vdW-DF2": 0.4, "RPBE": 0.89, "ωB97M-V on a cluster": 0.54}], "agreement": {"margin": 0.03, "all methods but CCSD(T) on a cluster and RPBE and ωB97M-V on a cluster": {"on_each_member's_sign": {"agree": 1, "disagree": 0, "too_close_to_tell": 1}, "on_each_pair's_order": {"agree": 1, "disagree": 0}}, "all methods": {"on_each_member's_sign": {"agree": 1, "disagree": 0, "too_close_to_tell": 1}, "on_each_pair's_order": {"agree": 1, "disagree": 0}}, "HSE06-D3(BJ) against r²SCAN+rVV10": {"on_each_member's_sign": {"agree": 1, "disagree": 0, "too_close_to_tell": 1}, "on_each_pair's_order": {"agree": 1, "disagree": 0}, "mean_difference": 0.135, "mean_absolute_difference_as_percent_of_the_mean_size": 96.4, "mean_absolute_difference_in_changes_between_members_as_percent_of_their_mean_size": 87.5}, "rev-vdW-DF2 against r²SCAN+rVV10": {"on_each_member's_sign": {"agree": 1, "disagree": 0, "too_close_to_tell": 1}, "on_each_pair's_order": {"agree": 1, "disagree": 0}, "mean_difference": 0.07, "mean_absolute_difference_as_percent_of_the_mean_size": 50.0, "mean_absolute_difference_in_changes_between_members_as_percent_of_their_mean_size": 58.3}, "CCSD(T) on a cluster against r²SCAN+rVV10": {"on_each_member's_sign": {"agree": 1, "disagree": 0, "too_close_to_tell": 1}, "on_each_pair's_order": {"agree": 1, "disagree": 0}, "mean_difference": 0.195, "mean_absolute_difference_as_percent_of_the_mean_size": 139.3, "mean_absolute_difference_in_changes_between_members_as_percent_of_their_mean_size": 95.8}, "RPBE against r²SCAN+rVV10": {"on_each_member's_sign": {"agree": 1, "disagree": 0, "too_close_to_tell": 1}, "on_each_pair's_order": {"agree": 1, "disagree": 0}, "mean_difference": 0.34, "mean_absolute_difference_as_percent_of_the_mean_size": 242.9, "mean_absolute_difference_in_changes_between_members_as_percent_of_their_mean_size": 241.7}, "ωB97M-V on a cluster against r²SCAN+rVV10": {"on_each_member's_sign": {"agree": 1, "disagree": 0, "too_close_to_tell": 1}, "on_each_pair's_order": {"agree": 1, "disagree": 0}, "mean_difference": 0.18, "mean_absolute_difference_as_percent_of_the_mean_size": 128.6, "mean_absolute_difference_in_changes_between_members_as_percent_of_their_mean_size": 83.3}}}, {"quantity": "the largest rise on the whole way from the reactants to the products, any desorption included, in eV", "methods_and_checks": ["Plane-wave PAW DFT on slabs in VASP 6.6.1, with no zero-point terms. A learned potential proposed the structures, r²SCAN+rVV10 converged them, and any other method is a single point on those. This sort of step missed our check against measurements. Against 4 measured apparent activation energies, of silanes with silica's OH and of water with Al–CH₃, with zero-point terms added, r²SCAN+rVV10 was off by 0.27 eV on average (31% of their mean size), and too low in 2. On the same structures the error was 0.26 eV (30%) in HSE06-D3(BJ), 0.28 eV (33%) in rev-vdW-DF2, 0.48 eV (56%) in RPBE. Of 5 differences over 0.3 eV between those cases, r²SCAN+rVV10 had the right sign in 3, and was off by 0.45 eV (55%) on average. One reference was measured in supercritical CO₂, and one is our slope through two measured rates. No barrier of a metal precursor, or on a nitride, was checked. As a rough test of energies, one molecule's ligand exchanges in r²SCAN+rVV10 released this share of a whole cycle's measured heat, which includes the film's condensation: 72% for Al₂O₃. These checks, and any counts of repeated searches, are from calculations in our DFT code, another code. On our DFT code's structures for 81 cases, VASP's barriers and energies differed from that code's by a mean 0.016 eV in r²SCAN+rVV10 (1.4% of their mean size), by 0.009 eV or less in HSE06-D3(BJ) and RPBE (under 1%), and by 0.031 eV in rev-vdW-DF2 (3%). In the 38 quickest of 64 cases that were repeated whole, r²SCAN+rVV10's values differed by a median 0.013 eV (1%). But three of those searches ended with another path or site, and had values up to fourfold, or 1.5 eV, apart. RPBE has no dispersion term, so can put a state that dispersion binds, as it does a large adsorbed molecule, far too high. The methods' agreement is therefore also counted without it. A value “on a cluster” is a hybrid's on the slab, corrected to the named method on a cluster that is cut from it, and so isn't independent of that hybrid's."], "members": [{"member": "H₂O", "r²SCAN+rVV10": 0.82, "CCSD(T) on a cluster": 0.65, "HSE06-D3(BJ)": 0.64, "rev-vdW-DF2": 0.73, "RPBE": 0.07, "ωB97M-V on a cluster": 0.64}, {"member": "NH₃", "note": "Its own record lists a doubt.", "r²SCAN+rVV10": 1.02, "CCSD(T) on a cluster": 0.9, "HSE06-D3(BJ)": 0.83, "rev-vdW-DF2": 0.87, "RPBE": 0.89, "ωB97M-V on a cluster": 0.89}], "agreement": {"margin": 0.03, "all methods but CCSD(T) on a cluster and RPBE and ωB97M-V on a cluster": {"on_each_member's_sign": {"agree": 2, "disagree": 0}, "on_each_pair's_order": {"agree": 1, "disagree": 0}}, "all methods": {"on_each_member's_sign": {"agree": 2, "disagree": 0}, "on_each_pair's_order": {"agree": 1, "disagree": 0}}, "HSE06-D3(BJ) against r²SCAN+rVV10": {"on_each_member's_sign": {"agree": 2, "disagree": 0}, "on_each_pair's_order": {"agree": 1, "disagree": 0}, "mean_difference": -0.185, "mean_absolute_difference_as_percent_of_the_mean_size": 20.1, "mean_absolute_difference_in_changes_between_members_as_percent_of_their_mean_size": 5.0}, "rev-vdW-DF2 against r²SCAN+rVV10": {"on_each_member's_sign": {"agree": 2, "disagree": 0}, "on_each_pair's_order": {"agree": 1, "disagree": 0}, "mean_difference": -0.12, "mean_absolute_difference_as_percent_of_the_mean_size": 13.0, "mean_absolute_difference_in_changes_between_members_as_percent_of_their_mean_size": 30.0}, "CCSD(T) on a cluster against r²SCAN+rVV10": {"on_each_member's_sign": {"agree": 2, "disagree": 0}, "on_each_pair's_order": {"agree": 1, "disagree": 0}, "mean_difference": -0.145, "mean_absolute_difference_as_percent_of_the_mean_size": 15.8, "mean_absolute_difference_in_changes_between_members_as_percent_of_their_mean_size": 25.0}, "RPBE against r²SCAN+rVV10": {"on_each_member's_sign": {"agree": 2, "disagree": 0}, "on_each_pair's_order": {"agree": 1, "disagree": 0}, "mean_difference": -0.44, "mean_absolute_difference_as_percent_of_the_mean_size": 47.8, "mean_absolute_difference_in_changes_between_members_as_percent_of_their_mean_size": 310.0}, "ωB97M-V on a cluster against r²SCAN+rVV10": {"on_each_member's_sign": {"agree": 2, "disagree": 0}, "on_each_pair's_order": {"agree": 1, "disagree": 0}, "mean_difference": -0.155, "mean_absolute_difference_as_percent_of_the_mean_size": 16.8, "mean_absolute_difference_in_changes_between_members_as_percent_of_their_mean_size": 25.0}}}, {"quantity": "the saddle's energy from the gas, in eV", "methods_and_checks": ["Plane-wave PAW DFT on slabs in VASP 6.6.1, with no zero-point terms. A learned potential proposed the structures, r²SCAN+rVV10 converged them, and any other method is a single point on those. This sort of step missed our check against measurements. Against 4 measured apparent activation energies, of silanes with silica's OH and of water with Al–CH₃, with zero-point terms added, r²SCAN+rVV10 was off by 0.27 eV on average (31% of their mean size), and too low in 2. On the same structures the error was 0.26 eV (30%) in HSE06-D3(BJ), 0.28 eV (33%) in rev-vdW-DF2, 0.48 eV (56%) in RPBE. Of 5 differences over 0.3 eV between those cases, r²SCAN+rVV10 had the right sign in 3, and was off by 0.45 eV (55%) on average. One reference was measured in supercritical CO₂, and one is our slope through two measured rates. No barrier of a metal precursor, or on a nitride, was checked. As a rough test of energies, one molecule's ligand exchanges in r²SCAN+rVV10 released this share of a whole cycle's measured heat, which includes the film's condensation: 72% for Al₂O₃. These checks, and any counts of repeated searches, are from calculations in our DFT code, another code. On our DFT code's structures for 81 cases, VASP's barriers and energies differed from that code's by a mean 0.016 eV in r²SCAN+rVV10 (1.4% of their mean size), by 0.009 eV or less in HSE06-D3(BJ) and RPBE (under 1%), and by 0.031 eV in rev-vdW-DF2 (3%). In the 38 quickest of 64 cases that were repeated whole, r²SCAN+rVV10's values differed by a median 0.013 eV (1%). But three of those searches ended with another path or site, and had values up to fourfold, or 1.5 eV, apart. RPBE has no dispersion term, so can put a state that dispersion binds, as it does a large adsorbed molecule, far too high. The methods' agreement is therefore also counted without it. A value “on a cluster” is a hybrid's on the slab, corrected to the named method on a cluster that is cut from it, and so isn't independent of that hybrid's."], "members": [{"member": "H₂O", "r²SCAN+rVV10": -0.68, "CCSD(T) on a cluster": -0.41, "HSE06-D3(BJ)": -0.48, "rev-vdW-DF2": -0.53, "RPBE": 0.07, "ωB97M-V on a cluster": -0.47}, {"member": "NH₃", "note": "Its own record lists a doubt.", "r²SCAN+rVV10": -0.38, "CCSD(T) on a cluster": -0.07, "HSE06-D3(BJ)": -0.15, "rev-vdW-DF2": -0.22, "RPBE": 0.54, "ωB97M-V on a cluster": -0.1}], "agreement": {"margin": 0.03, "all methods but CCSD(T) on a cluster and RPBE and ωB97M-V on a cluster": {"on_each_member's_sign": {"agree": 2, "disagree": 0}, "on_each_pair's_order": {"agree": 1, "disagree": 0}}, "all methods": {"on_each_member's_sign": {"agree": 0, "disagree": 2}, "on_each_pair's_order": {"agree": 1, "disagree": 0}}, "HSE06-D3(BJ) against r²SCAN+rVV10": {"on_each_member's_sign": {"agree": 2, "disagree": 0}, "on_each_pair's_order": {"agree": 1, "disagree": 0}, "mean_difference": 0.215, "mean_absolute_difference_as_percent_of_the_mean_size": 40.6, "mean_absolute_difference_in_changes_between_members_as_percent_of_their_mean_size": 10.0}, "rev-vdW-DF2 against r²SCAN+rVV10": {"on_each_member's_sign": {"agree": 2, "disagree": 0}, "on_each_pair's_order": {"agree": 1, "disagree": 0}, "mean_difference": 0.155, "mean_absolute_difference_as_percent_of_the_mean_size": 29.2, "mean_absolute_difference_in_changes_between_members_as_percent_of_their_mean_size": 3.3}, "CCSD(T) on a cluster against r²SCAN+rVV10": {"on_each_member's_sign": {"agree": 2, "disagree": 0}, "on_each_pair's_order": {"agree": 1, "disagree": 0}, "mean_difference": 0.29, "mean_absolute_difference_as_percent_of_the_mean_size": 54.7, "mean_absolute_difference_in_changes_between_members_as_percent_of_their_mean_size": 13.3}, "RPBE against r²SCAN+rVV10": {"on_each_member's_sign": {"agree": 0, "disagree": 2}, "on_each_pair's_order": {"agree": 1, "disagree": 0}, "mean_difference": 0.835, "mean_absolute_difference_as_percent_of_the_mean_size": 157.5, "mean_absolute_difference_in_changes_between_members_as_percent_of_their_mean_size": 56.7}, "ωB97M-V on a cluster against r²SCAN+rVV10": {"on_each_member's_sign": {"agree": 2, "disagree": 0}, "on_each_pair's_order": {"agree": 1, "disagree": 0}, "mean_difference": 0.245, "mean_absolute_difference_as_percent_of_the_mean_size": 46.2, "mean_absolute_difference_in_changes_between_members_as_percent_of_their_mean_size": 23.3}}}, {"quantity": "the adsorption energy, in eV", "methods_and_checks": ["Plane-wave PAW DFT on slabs in VASP 6.6.1, with no zero-point terms. A learned potential proposed the structures, r²SCAN+rVV10 converged them, and any other method is a single point on those. This sort of step missed our check against measurements. Against 4 measured apparent activation energies, of silanes with silica's OH and of water with Al–CH₃, with zero-point terms added, r²SCAN+rVV10 was off by 0.27 eV on average (31% of their mean size), and too low in 2. On the same structures the error was 0.26 eV (30%) in HSE06-D3(BJ), 0.28 eV (33%) in rev-vdW-DF2, 0.48 eV (56%) in RPBE. Of 5 differences over 0.3 eV between those cases, r²SCAN+rVV10 had the right sign in 3, and was off by 0.45 eV (55%) on average. One reference was measured in supercritical CO₂, and one is our slope through two measured rates. No barrier of a metal precursor, or on a nitride, was checked. As a rough test of energies, one molecule's ligand exchanges in r²SCAN+rVV10 released this share of a whole cycle's measured heat, which includes the film's condensation: 72% for Al₂O₃. These checks, and any counts of repeated searches, are from calculations in our DFT code, another code. On our DFT code's structures for 81 cases, VASP's barriers and energies differed from that code's by a mean 0.016 eV in r²SCAN+rVV10 (1.4% of their mean size), by 0.009 eV or less in HSE06-D3(BJ) and RPBE (under 1%), and by 0.031 eV in rev-vdW-DF2 (3%). In the 38 quickest of 64 cases that were repeated whole, r²SCAN+rVV10's values differed by a median 0.013 eV (1%). But three of those searches ended with another path or site, and had values up to fourfold, or 1.5 eV, apart. RPBE has no dispersion term, so can put a state that dispersion binds, as it does a large adsorbed molecule, far too high. The methods' agreement is therefore also counted without it. A value “on a cluster” is a hybrid's on the slab, corrected to the named method on a cluster that is cut from it, and so isn't independent of that hybrid's."], "members": [{"member": "H₂O", "r²SCAN+rVV10": -0.7, "CCSD(T) on a cluster": -0.51, "HSE06-D3(BJ)": -0.53, "rev-vdW-DF2": -0.55, "RPBE": 0.0, "ωB97M-V on a cluster": -0.56}, {"member": "NH₃", "note": "Its own record lists a doubt.", "r²SCAN+rVV10": -0.64, "CCSD(T) on a cluster": -0.64, "HSE06-D3(BJ)": -0.65, "rev-vdW-DF2": -0.62, "RPBE": -0.36, "ωB97M-V on a cluster": -0.64}], "agreement": {"margin": 0.03, "all methods but CCSD(T) on a cluster and RPBE and ωB97M-V on a cluster": {"on_each_member's_sign": {"agree": 2, "disagree": 0}, "on_each_pair's_order": {"agree": 0, "disagree": 1}}, "all methods": {"on_each_member's_sign": {"agree": 1, "disagree": 0, "too_close_to_tell": 1}, "on_each_pair's_order": {"agree": 0, "disagree": 1}}, "HSE06-D3(BJ) against r²SCAN+rVV10": {"on_each_member's_sign": {"agree": 2, "disagree": 0}, "on_each_pair's_order": {"agree": 0, "disagree": 1}, "mean_difference": 0.08, "mean_absolute_difference_as_percent_of_the_mean_size": 13.4, "mean_absolute_difference_in_changes_between_members_as_percent_of_their_mean_size": 300.0}, "rev-vdW-DF2 against r²SCAN+rVV10": {"on_each_member's_sign": {"agree": 2, "disagree": 0}, "on_each_pair's_order": {"agree": 0, "disagree": 1}, "mean_difference": 0.085, "mean_absolute_difference_as_percent_of_the_mean_size": 12.7, "mean_absolute_difference_in_changes_between_members_as_percent_of_their_mean_size": 216.7}, "CCSD(T) on a cluster against r²SCAN+rVV10": {"on_each_member's_sign": {"agree": 2, "disagree": 0}, "on_each_pair's_order": {"agree": 0, "disagree": 1}, "mean_difference": 0.095, "mean_absolute_difference_as_percent_of_the_mean_size": 14.2, "mean_absolute_difference_in_changes_between_members_as_percent_of_their_mean_size": 316.7}, "RPBE against r²SCAN+rVV10": {"on_each_member's_sign": {"agree": 1, "disagree": 0, "too_close_to_tell": 1}, "on_each_pair's_order": {"agree": 0, "disagree": 1}, "mean_difference": 0.49, "mean_absolute_difference_as_percent_of_the_mean_size": 73.1, "mean_absolute_difference_in_changes_between_members_as_percent_of_their_mean_size": 700.0}, "ωB97M-V on a cluster against r²SCAN+rVV10": {"on_each_member's_sign": {"agree": 2, "disagree": 0}, "on_each_pair's_order": {"agree": 0, "disagree": 1}, "mean_difference": 0.07, "mean_absolute_difference_as_percent_of_the_mean_size": 10.4, "mean_absolute_difference_in_changes_between_members_as_percent_of_their_mean_size": 233.3}}}, {"quantity": "the reaction energy, in eV", "methods_and_checks": ["Plane-wave PAW DFT on slabs in VASP 6.6.1, with no zero-point terms. A learned potential proposed the structures, r²SCAN+rVV10 converged them, and any other method is a single point on those. This sort of step missed our check against measurements. Against 4 measured apparent activation energies, of silanes with silica's OH and of water with Al–CH₃, with zero-point terms added, r²SCAN+rVV10 was off by 0.27 eV on average (31% of their mean size), and too low in 2. On the same structures the error was 0.26 eV (30%) in HSE06-D3(BJ), 0.28 eV (33%) in rev-vdW-DF2, 0.48 eV (56%) in RPBE. Of 5 differences over 0.3 eV between those cases, r²SCAN+rVV10 had the right sign in 3, and was off by 0.45 eV (55%) on average. One reference was measured in supercritical CO₂, and one is our slope through two measured rates. No barrier of a metal precursor, or on a nitride, was checked. As a rough test of energies, one molecule's ligand exchanges in r²SCAN+rVV10 released this share of a whole cycle's measured heat, which includes the film's condensation: 72% for Al₂O₃. These checks, and any counts of repeated searches, are from calculations in our DFT code, another code. On our DFT code's structures for 81 cases, VASP's barriers and energies differed from that code's by a mean 0.016 eV in r²SCAN+rVV10 (1.4% of their mean size), by 0.009 eV or less in HSE06-D3(BJ) and RPBE (under 1%), and by 0.031 eV in rev-vdW-DF2 (3%). In the 38 quickest of 64 cases that were repeated whole, r²SCAN+rVV10's values differed by a median 0.013 eV (1%). But three of those searches ended with another path or site, and had values up to fourfold, or 1.5 eV, apart. RPBE has no dispersion term, so can put a state that dispersion binds, as it does a large adsorbed molecule, far too high. The methods' agreement is therefore also counted without it. A value “on a cluster” is a hybrid's on the slab, corrected to the named method on a cluster that is cut from it, and so isn't independent of that hybrid's."], "members": [{"member": "H₂O", "r²SCAN+rVV10": -0.38, "HSE06-D3(BJ)": -0.31, "rev-vdW-DF2": -0.3, "RPBE": -0.63}, {"member": "NH₃", "note": "Its own record lists a doubt.", "r²SCAN+rVV10": -0.08, "HSE06-D3(BJ)": -0.08, "rev-vdW-DF2": -0.04, "RPBE": -0.33}], "agreement": {"margin": 0.03, "all methods but RPBE": {"on_each_member's_sign": {"agree": 2, "disagree": 0}, "on_each_pair's_order": {"agree": 1, "disagree": 0}}, "all methods": {"on_each_member's_sign": {"agree": 2, "disagree": 0}, "on_each_pair's_order": {"agree": 1, "disagree": 0}}, "HSE06-D3(BJ) against r²SCAN+rVV10": {"on_each_member's_sign": {"agree": 2, "disagree": 0}, "on_each_pair's_order": {"agree": 1, "disagree": 0}, "mean_difference": 0.035, "mean_absolute_difference_as_percent_of_the_mean_size": 15.2, "mean_absolute_difference_in_changes_between_members_as_percent_of_their_mean_size": 23.3}, "rev-vdW-DF2 against r²SCAN+rVV10": {"on_each_member's_sign": {"agree": 2, "disagree": 0}, "on_each_pair's_order": {"agree": 1, "disagree": 0}, "mean_difference": 0.06, "mean_absolute_difference_as_percent_of_the_mean_size": 26.1, "mean_absolute_difference_in_changes_between_members_as_percent_of_their_mean_size": 13.3}, "RPBE against r²SCAN+rVV10": {"on_each_member's_sign": {"agree": 2, "disagree": 0}, "on_each_pair's_order": {"agree": 1, "disagree": 0}, "mean_difference": -0.25, "mean_absolute_difference_as_percent_of_the_mean_size": 108.7, "mean_absolute_difference_in_changes_between_members_as_percent_of_their_mean_size": 0.0}}}]}